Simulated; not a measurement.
{"formula": "YAuBi2", "space_group": "I4/mmm", "property": "plasma frequency and Fermi velocity", "method": {"name": "r²SCAN+rVV10", "program": "The DFT code and BoltzTraP2 26.3.1", "known_error": "In our tests on 28 metals, its plasma frequencies missed the measured ones by 13% in the median and were mostly too high, most of all in the magnets Fe and FeSn, at 1.7 and 2.6 times the measured."}, "notes": ["BoltzTraP2 interpolated the bands from 1624 irreducible k-points. The sums over the Fermi surface are at 300 K, without spin–orbit coupling. The plasma frequency is Drude's, unscreened. All electrons are taken to have one mean free path λ, which isn't calculated. Correlations that make electrons heavier are left out."], "values": {"plasma_frequency_eV": 4.48, "rms_fermi_velocity_1e5_m_per_s": 7.15, "resistivity_times_mean_free_path_1e-16_ohm_m2": 20.0, "lowest_plasma_frequency_eV": 2.68, "highest_plasma_frequency_eV": 5.15, "resistivity_times_mean_free_path_along_best_axis_1e-16_ohm_m2": 16.1, "resistivity_times_mean_free_path_along_worst_axis_1e-16_ohm_m2": 39.0}, "structure": {"cell": {"a": 4.577, "c": 19.734}, "sites": [["Y", "4e", 0, 0, 0.1369], ["Au", "4d", 0, 0.5, 0.25], ["Bi", "4c", 0, 0.5, 0], ["Bi", "4e", 0, 0, 0.3466]], "relaxed_in": "r²SCAN+rVV10", "starting_structure": "a calculated one from the Alexandria database"}, "ground_state": {"method": "r²SCAN+rVV10", "program": "dft", "energy_above_hull_meV_per_atom": 85, "magnetic_order": "none"}, "notes_on_the_results": {"notes": ["The plasma frequency is 5.15 eV in the ab plane and 2.68 along c, with a root mean square of 4.48. On their own k-mesh, these sums have 0.39 states per eV and atom at the Fermi level.", "The resistivity times λ is 16.1 × 10⁻¹⁶ Ω m² in the ab plane and 39.0 along c, with a harmonic mean of 20.0.", "The remaining notes are on the crystal's structure and ground state.", "Another structure of this formula, one built by analogy in space group P4/nmm, lies 22 meV per atom below the crystal."]}, "run_times": {"this_property": ["r²SCAN+rVV10 single point with band energies (8 atoms, 243 k-points, bands at 46 k-points): 23 s on 4 vCPUs (Intel Xeon).", "r²SCAN+rVV10 single point with band energies, 8 runs (8 atoms, 243 k-points): from 12 s (bands at 108 k-points) to 81 s (bands at 1,624 k-points) on 16 vCPUs (Intel Xeon), summing to 3.4 min.", "BoltzTraP2, band interpolation and Boltzmann transport, 5 runs (8 atoms, 5 bands): from 5 s (46 irreducible k-points) to 20 s (1,624 irreducible k-points) on 4 vCPUs (Intel Xeon), summing to 50 s.", "Together these used 58 vCPU-minutes."]}}